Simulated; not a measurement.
{"fragment": "MoCl4", "formula": "MoCl4", "face": "hexagonal MoSi₂(10-11)", "about": "Part of a network of reactions for the thermal atomic layer deposition of MoSi2 on itself. The slab was cut from the crystal at rev-vdW-DF2's lattice (a = 4.612, c = 6.600 Å), and is 6.8 Å thick, with its lowest 45% of atoms held and Si outermost. In rev-vdW-DF2 it had the lowest surface energy, by only 0.7%, of 24 endings of 6 low-index faces that aren't polar, each in its smallest cell, at chemical potentials midway between those of the film's equilibria with its two neighbouring solids. In rev-vdW-DF2's tests of this slab with Cl, CO and an adatom, a finer k-mesh than the energies' moved an energy of adsorption by up to 0.02 eV (1.5%), a wider cell (where the site was the same) by 0.02 eV (1.3%), and more held layers by 0.03 eV (2.0%), where the percentages are of those energies' mean size. The solid MoSi2 of a cycle's reactions is the usual form, against which this one's static energy is +0.028 eV an atom in rev-vdW-DF2. The film is taken to be this form of the crystal, though it may grow in another, or be amorphous.", "method": "Plane-wave PAW DFT. rev-vdW-DF2 made the structures and vibrations, from starts that learned potentials proposed, and r²SCAN+rVV10, optB88-vdW and RPBE are single points on those structures. optB88-vdW is close kin to rev-vdW-DF2, so their agreement shows little, and RPBE has no dispersion, so it binds large fragments too weakly. A star marks what is adsorbed. Each fragment is alone in its cell on a clean face, where a film that grows is crowded and rough. Energies are electronic, with no zero-point energy unless they say so. The slab is Mo18Si42, with its lowest 27 atoms held, in a cell of 1.07 nm² by 22.5 Å, with a dipole correction. Its k-mesh is 2×2 shifted for structures and 3×3 for energies, which are extrapolated from a Gaussian smearing of 0.2 eV. Each energy had a search for lower electronic states. rev-vdW-DF2's also tested for a magnet, and the other methods have spin only where it found one. Free molecules and solids were relaxed in rev-vdW-DF2 too, in cells and meshes of their own, and each method has one cutoff for them and the slab. Atoms count as bonded within 1.22 times the sum of their covalent radii plus 0.1 Å, and hollows of different stacking aren't told apart. Wavenumbers are with the slab held still, so by the reduced mass the stretch of a bond to one of its atoms is too low, by up to about half where that atom is much the lighter.", "search": "The learned potential PET-MAD relaxed 112 starts, which were made by bringing the free molecule down onto the face, and as that could put its centre on the slab, 72 more that were docked. It then tried 96 changes to the lowest. Another learned potential relaxed 144 more starts. DFT relaxed 5 of the proposed structures.", "known_errors": ["Against 9 binding energies of H, O and small molecules on Ru, Rh and Ir, derived from measurements, the mean absolute error was 0.33 eV (29% of the mean size) in rev-vdW-DF2, 0.49 (43%) in r²SCAN+rVV10, 0.33 (29%) in optB88-vdW and 0.29 (25%) in RPBE. In rev-vdW-DF2, all of them were too strong. RPBE's error is mostly that of NH₃ and two alkanes, which it binds too weakly or not at all. In rev-vdW-DF2, 7 differences between them of over 0.2 eV (0.61 on average) were 25% off, and 100% had the right sign. So rev-vdW-DF2 missed our pass mark (0.2 eV and 25%, with differences under 50% off and 85% right in sign). Trends between faces are barely tested. No measured case had a halogen, a precursor or a large ligand, or was on Mo or a compound.", "In all 26 whole reactions that were checked against tabulated enthalpies (of metal halides, carbonyls and RuO₄), all four methods put the way from the gaseous precursor to the film too far uphill, by a mean 1.6 to 1.9 eV a molecule (47% to 57% of the mean size). Their spread doesn't show this error, and how it's shared among the steps is unknown.", "A random 75 early fragments were searched again, about three times as hard and from another seed. In rev-vdW-DF2 that found a state over 0.1 eV lower (3% of a mean formation energy) in 6 of them, by at most 0.8 eV. The larger ones among them had had about 50 to 65 starts on PET-MAD, where later ones have 112."], "first_starts_that_became_something_else_on_PET-MAD": {"MoCl3* + Cl*": 9, "MoCl2* + 2 Cl*": 2}, "adsorption_energy_eV": {"reaction": "MoCl4(g) → MoCl4*", "unpaired_electrons_in_the_gas": 2, "rev-vdW-DF2": -2.53, "r²SCAN+rVV10": -2.47, "optB88-vdW": -2.44, "RPBE": -0.78, "range": "1.75 eV, 85% of their mean size (0.09 eV without RPBE)", "signs": "agree"}, "formation_energy_eV": {"reaction": "Mo(solid) + 4 HCl(g) → MoCl4* + 2 H2(g)", "rev-vdW-DF2": -3.0, "r²SCAN+rVV10": -3.3, "optB88-vdW": -3.24, "RPBE": -1.47, "range": "1.83 eV, 66% of their mean size (0.30 eV without RPBE)", "signs": "agree"}, "desorption": {"about": "Whole, by detailed balance with an ideal gas, assuming that every collision sticks with no barrier, on 15 sites a nm². It may react sooner. The adsorbate's atoms vibrate harmonically on a rigid slab, with imaginary modes and those under 50 cm⁻¹ raised to that, which understates the entropy of what is loosely bound.", "°C": [200, 300, 400], "rev-vdW-DF2_zero_point_change_on_adsorbing_eV": 0.03, "free_energy_of_adsorption_at_10_Pa_eV": {"rev-vdW-DF2": [-1.09, -0.81, -0.52], "r²SCAN+rVV10": [-1.02, -0.74, -0.45], "optB88-vdW": [-0.99, -0.71, -0.42], "RPBE": [0.67, 0.95, 1.24]}, "log10_rate_constant_per_s": {"rev-vdW-DF2": [-7.9, -3.4, -0.3], "r²SCAN+rVV10": [-7.2, -2.8, 0.2], "optB88-vdW": [-6.9, -2.5, 0.5], "RPBE": [10.8, 12.1, 12.9], "range": [18.7, 15.5, 13.2], "range_without_RPBE": [1.0, 0.9, 0.8]}}, "in_rev-vdW-DF2": {"bonded": "Mo to 1 Mo and 3 Si; Cl to 1 Si; Cl to 1 Mo and 1 Si", "bonds_to_the_slab_Å": {"Mo1–Si(s)": [2.51, 2.53, 2.71], "Mo1–Mo(s)": [3.05], "Cl4–Si(s)": [2.22], "Cl5–Si(s)": [2.4], "Cl5–Mo(s)": [2.53]}, "own_bonds_Å": {"Mo1–Cl2": 2.33, "Mo1–Cl3": 2.35, "Mo1–Cl4": 2.61, "Mo1–Cl5": 2.44}, "bader_charge_e": -1.14, "bader_charges_e": {"Mo1": 1.07, "Cl2": -0.51, "Cl3": -0.49, "Cl4": -0.61, "Cl5": -0.59}, "work_function_eV": {"clean": 5.07, "with_it": 5.41}, "d_band_centre_of_the_bonded_atoms_when_clean_eV": -0.1, "largest_move_of_a_slab_atom_Å": 0.96, "wavenumbers_cm-1": "45 59 71 76 93 139 147 155 185 191 217 259 278 322 344", "poses_and_their_eV_above_it_on_the_structures_mesh": [["Mo to 1 Mo and 3 Si; Cl to 1 Si; Cl to 1 Mo and 1 Si", 0.0], ["Mo to 2 Mo and 2 Si; Cl to 1 Si (×2); Cl to 1 Mo and 1 Si", 0.0], ["Mo to 1 Mo and 3 Si; Cl to 1 Mo and 1 Si; Cl to 1 Si (×2)", 0.17], ["Mo to 2 Mo and 2 Si; Cl to 1 Si (×2); Cl to 1 Mo and 1 Si", 0.2]], "structure_Å": "Mo1 0.00 0.00 1.40; Cl2 -1.93 0.34 2.67; Cl3 1.85 -0.54 2.74; Cl4 0.41 2.50 2.03; Cl5 -0.18 -2.41 1.08; Mo(s) 0.72 -1.55 -1.13; Si(s) -1.30 0.04 -0.97; Si(s) -0.27 2.06 -0.04; Si(s) 1.98 0.53 -0.04; Si(s) -2.30 -3.14 0.22"}, "doubts": ["Some of these results are doubtful; see the notes after them."], "notes_on_the_results": {"doubts": ["It moves an atom of the slab by 0.96 Å, so it doesn't simply lie on the face as that was cut.", "In DFT 1 of its 5 starts didn't stay whole, and the lowest of those became MoCl3* + Cl*, so this minimum may be a high and short-lived one, whose energy is no guide to how strongly the face binds it."]}, "run_times": ["a search for a fragment's poses with the learned potential PET-MAD (65 atoms): 830 s on 16 vCPUs (Intel Xeon).", "relaxations with a learned potential, and not DFT (65 atoms): 18 s on one shared H100.", "rev-vdW-DF2 relaxation of a slab, 6 runs (60 to 65 atoms): 35 to 189 s each on 16 vCPUs (AMD EPYC, Intel Xeon).", "rev-vdW-DF2 single point on a slab, with a search for lower electronic states, 4 runs (60 to 65 atoms): 17 to 202 s each on 16 vCPUs (AMD EPYC).", "r²SCAN+rVV10 single point on a slab, with a search for lower electronic states, 2 runs (60 to 65 atoms): 61 to 83 s each on 16 vCPUs (AMD EPYC).", "optB88-vdW single point on a slab, with a search for lower electronic states, 2 runs (60 to 65 atoms): 25 to 101 s each on 16 vCPUs (AMD EPYC, Intel Xeon).", "RPBE single point on a slab, with a search for lower electronic states, 2 runs (60 to 65 atoms): 26 to 34 s each on 16 vCPUs (Intel Xeon).", "rev-vdW-DF2 force constants of an adsorbate by finite differences in the DFT code (65 atoms): 484 s on 16 vCPUs (Intel Xeon)."]}